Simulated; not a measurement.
{"property": "energy of a planar fault", "host": "ZnS", "host_structure": "zinc-blende", "fault": "intrinsic stacking fault on (1 1 1)", "condition": "+2% of biaxial strain", "series": ["The intrinsic stacking fault on (1 1 1) in zinc-blende ZnS, by biaxial strain"], "definition": "The energy is the excess over the perfect crystal, for each unit of the fault's area. The strain lies in the fault's plane, and the crystal is free along the normal.", "method": "r²SCAN, with plane waves and PAW, in a periodic cell of 34 atoms with no vacuum, and one fault in its 52 Å. The stacking defines the structure, so none was searched for. The atoms and the cell relaxed along the normal, keeping the threefold symmetry. The plane waves faded out smoothly about a cutoff of 360 eV, with Gaussian smearing of 0.01 eV, and energies are taken to zero width. It was relaxed on 7×7×1 k-points, and its energy is on 12×12×1. The DFT code's search for lower electronic states ran on each final structure, and included magnetic ones. HSE06, PBEsol and LDA repeated it as single points on r²SCAN's structures, at 300, 300 and 300 eV. The structures were scaled by 0.994 for PBEsol and 0.983 for LDA, which brings the pure host to that functional's own volume. HSE06 took the coarser mesh, and its energies add r²SCAN's change from that to the finer one. TASK gave band edges alone. There is no spin–orbit coupling, and no vibration or temperature. Neighbours are listed out to 2.85 Å, or to 1.22 times the nearest one's distance if that is more.", "known_errors": "Against measured intrinsic, I2 and single Shockley faults in 20 semiconductors, the median error was 10% (6 mJ/m²) in r²SCAN, 11% in HSE06, 18% in PBEsol and 29% in LDA. r²SCAN missed by a factor of 1.7 to 4.6 in ZnO, where it was low, and in GaN, InN, BeO, ZnS and ZnSe, where it was high. Other stackings' energies weren't checked. Cells half as long again moved 14 faults' energies by 1.2 mJ/m² (0.5%) on average, and at most by 9 (2.5%). The effect of strain or of carriers hasn't been checked against measurements.", "fault_energy_mJ_per_m2": {"r2SCAN": 16.0, "HSE06": 7.4, "PBEsol": 17.2, "LDA": 22.8}, "agreement": "The methods agree on the sign. They span 15.4, or 97% of their mean size.", "band_edges": {"about": "These are one-electron levels of the repeated cell, with no exciton. Each shift is from the perfect crystal's edge, aligned by the atoms' potentials midway between faults, and a narrowing over the gap means that the bands overlap. r²SCAN looked for the edges at the crystal's valleys and along lines of the plane's zone, and the other functionals took its best k-points, which are in the cell's first two reciprocal vectors. A share is a level's within 4 Å of a fault's middle, where 18% of the atoms lie. A level that the fault binds weakly or repels depends on the faults' spacing, and on the field that their steps of potential leave between them. A shift away from the gap comes from the repetition, and a lone fault has none. Against 12 measured falls of an exciton's energy at stacking faults, HSE06's narrowing had a median error of 23% (0.03 eV). It was within 15% for six of seven faults in 4H-SiC and 78% too large for the (4,1) fault, and 31 to 52% too small in GaN, ZnO and GaAs. Other boundaries' levels weren't checked. Cells half as long again moved five narrowings by 0.02 eV (14%) on average, and more than doubled 3C-SiC's, which is polar.", "HSE06": {"perfect_gap_eV": 3.122, "narrowing_eV": -0.016, "last_filled_level": {"shift_eV": -0.006, "share_near_a_fault": 0.16, "k_in_the_plane": [0.0, 0.0]}, "first_empty_level": {"shift_eV": 0.01, "share_near_a_fault": 0.13, "k_in_the_plane": [0.0, 0.0]}}, "r2SCAN": {"perfect_gap_eV": 2.463, "narrowing_eV": -0.017, "last_filled_level": {"shift_eV": -0.007, "share_near_a_fault": 0.16, "k_in_the_plane": [0.0, 0.0]}, "first_empty_level": {"shift_eV": 0.01, "share_near_a_fault": 0.13, "k_in_the_plane": [0.0, 0.0]}}, "TASK": {"perfect_gap_eV": 3.64, "narrowing_eV": -0.017, "last_filled_level": {"shift_eV": -0.006, "share_near_a_fault": 0.16, "k_in_the_plane": [0.0, 0.0]}, "first_empty_level": {"shift_eV": 0.012, "share_near_a_fault": 0.11, "k_in_the_plane": [0.0, 0.0]}}, "agreement_on_the_narrowing": "The methods agree on the sign. They span 0.001, or 6% of their mean size."}, "rise_in_an_electron's_potential_energy_across_the_fault_towards_the_cation_face_eV": {"r2SCAN": 0.048, "HSE06": 0.055, "PBEsol": 0.042, "LDA": 0.032}, "at_the_fault_r2SCAN": {"energy_for_each_cell_of_the_plane_meV": 13.1, "area_of_that_cell_ang2": 13.09, "on_the_coarser_mesh_mJ_per_m2": 16.0, "expansion_along_the_normal_ang": 0.022, "layers_by_cubic_or_hexagonal_stacking": "cccccccchhccccccc", "nearest_inequivalent_atoms": [{"element": "S", "height_ang": -3.46, "stacking": "cubic", "neighbours_ang": "1 Zn at 2.339, 3 Zn at 2.364", "bader_charge_e": -0.98}, {"element": "Zn", "height_ang": -2.71, "stacking": "hexagonal", "neighbours_ang": "1 S at 2.343, 3 S at 2.364", "bader_charge_e": 0.98}, {"element": "S", "height_ang": -0.37, "stacking": "hexagonal", "neighbours_ang": "1 Zn at 2.343, 3 Zn at 2.364", "bader_charge_e": -0.98}, {"element": "Zn", "height_ang": 0.37, "stacking": "hexagonal", "neighbours_ang": "1 S at 2.343, 3 S at 2.364", "bader_charge_e": 0.98}, {"element": "S", "height_ang": 2.71, "stacking": "hexagonal", "neighbours_ang": "1 Zn at 2.343, 3 Zn at 2.362", "bader_charge_e": -0.98}, {"element": "Zn", "height_ang": 3.45, "stacking": "cubic", "neighbours_ang": "1 S at 2.339, 3 S at 2.362", "bader_charge_e": 0.98}]}, "perfect_crystal_r2SCAN": {"space_group": "F-43m (216)", "unstrained_cell_to_which_the_indices_refer": {"a_ang": 5.39, "b_ang": 5.39, "c_ang": 5.39, "alpha": 90.0, "beta": 90.0, "gamma": 90.0}, "bulk_modulus_at_fixed_shape_and_sites_GPa": 79, "unstrained_gap_eV": 2.71, "stress_xx_yy_zz_GPa_tension_positive": [3.1, 3.1, 0.0], "atoms": [{"element": "S", "neighbours_ang": "1 Zn at 2.339, 3 Zn at 2.362", "bader_charge_e": -0.97}, {"element": "Zn", "neighbours_ang": "1 S at 2.339, 3 S at 2.362", "bader_charge_e": 0.97}]}, "structure_r2SCAN": {"space_group": "P3m1 (156)", "cell_ang": [[3.888, 0.0, 0.0], [1.944, 3.367, 0.0], [0.0, 0.0, 52.289]], "atoms_ang": ["Zn 0.000 0.000 -0.011", "S 0.000 0.000 2.329", "Zn 3.888 2.245 3.064", "S 3.888 2.245 5.403", "Zn 1.944 1.122 6.138", "S 1.944 1.122 8.478", "Zn 0.000 0.000 9.213", "S 0.000 0.000 11.552", "Zn 3.888 2.245 12.287", "S 3.888 2.245 14.627", "Zn 1.944 1.122 15.362", "S 1.944 1.122 17.701", "Zn 0.000 0.000 18.436", "S 0.000 0.000 20.776", "Zn 3.888 2.245 21.511", "S 3.888 2.245 23.850", "Zn 1.944 1.122 24.591", "S 1.944 1.122 26.934", "Zn 3.888 2.245 27.677", "S 3.888 2.245 30.020", "Zn 1.944 1.122 30.757", "S 1.944 1.122 33.096", "Zn 0.000 0.000 33.831", "S 0.000 0.000 36.170", "Zn 3.888 2.245 36.905", "S 3.888 2.245 39.245", "Zn 1.944 1.122 39.980", "S 1.944 1.122 42.319", "Zn 0.000 0.000 43.054", "S 0.000 0.000 45.394", "Zn 3.888 2.245 46.129", "S 3.888 2.245 48.468", "Zn 1.944 1.122 49.203", "S 1.944 1.122 51.543"]}, "run_times": ["r²SCAN relaxation of the perfect crystal, in the DFT code (2 atoms): 7 s on 8 vCPUs (AMD EPYC).", "r²SCAN relaxation of a fault, with single points of it and of the perfect crystal, in the DFT code (34 atoms): 215 s on 16 vCPUs (Intel Xeon).", "HSE06 single points on r²SCAN's structures, in the DFT code (34 atoms): 548 s on 16 vCPUs (Intel Xeon 6975P-C).", "PBEsol search for the perfect crystal's volume, in the DFT code (2 atoms): 4 s on 8 vCPUs (AMD EPYC).", "PBEsol single points on r²SCAN's structures, in the DFT code (34 atoms): 82 s on 16 vCPUs (Intel Xeon 6975P-C).", "LDA search for the perfect crystal's volume, in the DFT code (2 atoms): 4 s on 8 vCPUs (AMD EPYC).", "LDA single points on r²SCAN's structures, in the DFT code (34 atoms): 52 s on 16 vCPUs (AMD EPYC).", "TASK single points on r²SCAN's structures, in the DFT code (34 atoms): 184 s on 16 vCPUs (Intel Xeon)."]}